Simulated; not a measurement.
{"formula": "Na3VSi4O11·H2O", "space_group": "P-1", "property": "relaxed structure and formation energy", "method": {"name": "r²SCAN+U (U = 1 eV on V)", "program": "dft", "known_error": "On oxides and halides with a U in our tests, it missed measured formation enthalpies by 0.03 eV per atom and volumes by 1% on average. Its competing phases and elements may have used any of our builds. Put on one zero, their energies agreed within 0.13 meV per atom in nine of ten, but about one magnetic run in fifty ended in another state."}, "notes": ["A learned potential took the relaxation's first steps, and DFT finished it. No distortion of lower symmetry was looked for, except any that an order of spins or orbitals brings, so the crystal may be unstable against one.", "The hull is built from a list of measured and predicted phases of these elements, in the same method. Most of those were relaxed by a learned potential and then loosely by DFT, which in a few left the potential's cell as it was.", "The energies of the metals with a U, and of O₂, F₂ and Cl₂, each have a shift that is fitted to measured formation enthalpies.", "A label such as Na1 counts that element's sites, in the structure's order.", "Our list of phases has no other structure of this formula, so none was compared.", "In our tests on oxides, the gap in r²SCAN with a U missed measured ones by 0.5 eV on average, and was about as often too wide as too narrow.", "r²SCAN+U can choose the wrong magnetic order, or give one to a crystal that really has none."], "caution": "Some of these results are doubtful; see the notes after them.", "values": {"formation_energy_eV_per_atom": -2.603, "energy_above_hull_meV_per_atom": 4, "band_gap_eV": 1.73, "gap_is_direct": true, "least_direct_gap_eV": 1.73, "density_g_per_cm3": 2.72, "volume_Å3_per_atom": 11.82, "magnetic_order": "ferromagnetic", "kind_of_order_is_decided_in_this_method": false, "net_moment_μB_per_formula_unit": 2.0, "dimensions_of_bonding": 3, "is_polar": false, "nearest_neighbours_Å": {"H–O": 0.97, "Si–O": 1.59, "V–O": 1.97, "Na–O": 2.25}, "neighbours": {"Na1": "6 O at 2.29 to 2.60 Å", "Na2": "6 O at 2.36 to 2.75 Å", "Na3": "7 O (4 at 2.25 to 2.41 and 3 at 2.86 to 2.89 Å)", "V1 and V2": "6 O at 1.97 to 2.12 Å [VO₆ octahedron, angles 86 to 94°]", "H1": "1 O at 0.97 Å, facing 1 O at 2.06 Å (O–H···O 166°)", "H2": "1 O at 0.99 Å, facing 1 O at 1.74 Å (O–H···O 179°)", "Si1, Si2, Si3 and Si4": "4 O at 1.59 to 1.68 Å [SiO₄ tetrahedron, angles 104 to 119°]", "O1, O3, O5 and O10": "1 Si at 1.59 to 1.61 Å, 1 V at 1.97 to 2.09 Å and 2 Na at 2.25 to 2.54 Å", "O2 and O9": "2 Si at 1.64 to 1.66 Å (125 to 141° apart) and 1 Na at 2.47 to 2.60 Å", "O4": "2 Si at 1.66 and 1.68 Å (118° apart) and 2 Na at 2.59 and 2.75 Å", "O6": "1 Si at 1.59 Å, 1 V at 1.97 Å (Si–O–V 157°) and 2 Na at 2.37 and 2.88 Å", "O7": "2 Si at 1.64 Å (140° apart)", "O8": "2 H at 0.97 and 0.99 Å (106° apart) and 2 Na at 2.36 and 2.51 Å (Na–O–Na 109°)", "O11": "1 Si at 1.59 Å, 1 V at 2.12 Å and 1 Na at 2.28 Å", "O12": "2 Si at 1.62 and 1.64 Å (148° apart) and 2 Na at 2.86 and 2.89 Å"}, "shortest_distances_of_other_pairs_Å": {"Si–Si": 2.86, "Na–Si": 3.01, "Na–V": 3.07, "V–Si": 3.22, "Na–Na": 3.71}, "lowest_mixture_of_other_formulas": [{"formula": "NaVSi2O6", "space_group": "C2/c", "share_of_atoms": 0.455, "formation_energy_eV_per_atom": -2.876}, {"formula": "Na2Si2O5", "space_group": "P2_1/c", "share_of_atoms": 0.315, "formation_energy_eV_per_atom": -2.81, "structure_is_from": "the Materials Project"}, {"formula": "Na2SiO2(OH)2·4H2O", "space_group": "P-1", "share_of_atoms": 0.147, "formation_energy_eV_per_atom": -1.543, "structure_is_from": "the Materials Project"}, {"formula": "NaSi2O4(OH)·H2O", "space_group": "Fdd2", "share_of_atoms": 0.084, "formation_energy_eV_per_atom": -2.253, "structure_is_from": "the Materials Project"}], "energy_above_that_mixture_meV_per_atom": 4}, "measured": ["Measured: volume 11.95 Å³/atom (diffraction)."], "structure": {"cell": {"a": 7.501, "b": 8.685, "c": 9.053, "alpha": 62.59, "beta": 83.56, "gamma": 88.32}, "sites": [["Na", "2i", 0.1324, 0.6015, 0.1761], ["Na", "2i", 0.1583, 0.1477, 0.5769], ["Na", "2i", 0.3539, 0.2613, 0.8737], ["V", "1a", 0, 0, 0], ["V", "1e", 0.5, 0.5, 0], ["H", "2i", 0.2982, 0.524, 0.4636], ["H", "2i", 0.3987, 0.436, 0.3615], ["Si", "2i", 0.1019, 0.2528, 0.1709], ["Si", "2i", 0.2364, 0.9085, 0.3049], ["Si", "2i", 0.2801, 0.7093, 0.6796], ["Si", "2i", 0.3854, 0.907, 0.8462], ["O", "2i", 0.0576, 0.2128, 0.0223], ["O", "2i", 0.0696, 0.6646, 0.761], ["O", "2i", 0.1023, 0.8378, 0.2254], ["O", "2i", 0.139, 0.0654, 0.3381], ["O", "2i", 0.2332, 0.0328, 0.8629], ["O", "2i", 0.2694, 0.3816, 0.1213], ["O", "2i", 0.2816, 0.7505, 0.484], ["O", "2i", 0.2869, 0.4311, 0.4339], ["O", "2i", 0.346, 0.8887, 0.678], ["O", "2i", 0.4, 0.7178, 0.9991], ["O", "2i", 0.4084, 0.5519, 0.7693], ["O", "2i", 0.4255, 0.9847, 0.1893]], "relaxed_in": "r²SCAN+U (U = 1 eV on V)", "before_relaxation": {"source": "a calculated one from the Materials Project", "space_group": "P-1", "cell": {"a": 7.605, "b": 8.789, "c": 9.224, "alpha": 62.46, "beta": 83.9, "gamma": 88.45}, "sites": [["Na", "2i", 0.1384, 0.6034, 0.1754], ["Na", "2i", 0.1578, 0.1464, 0.5758], ["Na", "2i", 0.3527, 0.2633, 0.8707], ["V", "1a", 0, 0, 0], ["V", "1e", 0.5, 0.5, 0], ["H", "2i", 0.3042, 0.5163, 0.4653], ["H", "2i", 0.4058, 0.4304, 0.3622], ["Si", "2i", 0.1022, 0.2545, 0.1671], ["Si", "2i", 0.2351, 0.9082, 0.3074], ["Si", "2i", 0.2759, 0.7097, 0.6815], ["Si", "2i", 0.3858, 0.9095, 0.843], ["O", "2i", 0.0587, 0.2137, 0.0199], ["O", "2i", 0.0688, 0.6626, 0.7669], ["O", "2i", 0.1037, 0.8386, 0.2253], ["O", "2i", 0.1394, 0.0683, 0.3349], ["O", "2i", 0.2341, 0.0325, 0.8631], ["O", "2i", 0.2672, 0.385, 0.1183], ["O", "2i", 0.2701, 0.7495, 0.4889], ["O", "2i", 0.2936, 0.4252, 0.4335], ["O", "2i", 0.3418, 0.8898, 0.6777], ["O", "2i", 0.4055, 0.7217, 0.9956], ["O", "2i", 0.4078, 0.5543, 0.7679], ["O", "2i", 0.4281, 0.9767, 0.2012]]}}, "notes_on_the_results": {"notes": ["The lowest orders that were compared lie within 1 meV per magnetic atom of each other, so in this method the crystal would order only below about 10 K, if at all, unless other pairs of spins couple more strongly.", "Through its 6 O, Na1 shares edges with 2 V and 1 Si, and corners with 5 Na (Na–O–Na 106 to 145°) and 4 Si. Through its 6 O, Na2 shares edges with 1 Na, 1 V and 2 Si, and corners with 3 Na (Na–O–Na 105 to 121°) and 4 Si. Through its 7 O, Na3 shares a face with 1 V, edges with 1 Na, 1 V and 3 Si, and corners with 4 Na and 3 Si. Through its 6 O, V1 shares edges with 6 Na, and corners with 6 Si. Through its 6 O, V2 shares faces with 2 Na, edges with 2 Na, and corners with 6 Si. Through its 4 O, each Si shares edges with 0 to 3 Na, and corners with 1 to 4 Na, 1 to 2 V and 2 to 3 Si (Si–O–Si 118 to 148°).", "The formation energy is relative to bcc Na, V's fitted energy, H₂ molecules, diamond Si and O₂'s fitted energy.", "The relaxed crystal is itself among the listed phases, one from the Materials Project, and the Materials Project or the COD lists a sample in its space group.", "The magnetic order is undecided, since the lowest states are too close to rank with confidence.", "Occupations of the d shells' natural orbitals, out of 1 for each spin, with U = 1 eV on V: V1, majority 0.99 × 2, 0.25, 0.20, 0.13 and minority 0.21, 0.19, 0.10, 0.06 × 2; V2, majority 0.99 × 2, 0.25, 0.19, 0.13 and minority 0.21, 0.18, 0.10, 0.07, 0.06.", "The electrons with a U may settle in several states, and this is the lowest that a search found in this cell.", "The band gap is direct, at a point near k = (−0.29, 0.17, 0.47). Both edges of the gap belong to the majority spin. The valence bands are as high at the zone-boundary point k = (0.5, 0, 0.5), to within 0.01 eV. The conduction bands are as low at the zone-boundary point k = (0, 0, 0.5), to within 0.01 eV. Here k is in the reciprocal axes of the conventional cell."]}, "run_times": {"relaxation_and_ground_state": ["The learned potential PET-OMat, first guess at the structure, which DFT may not use (44 atoms): 15 s on 4 vCPUs (AMD EPYC).", "r²SCAN+U single point, 22 runs: from 8 s (44 atoms, 18 k-points, light settings) to 2.8 min (88 atoms, 48 k-points, spin-polarised) on 16 vCPUs, summing to 15 min.", "r²SCAN+U search for the lowest filling of the orbitals, 2 runs (44 atoms, 8 k-points, spin-polarised, light settings): 31 s to 1.7 min each on 16 vCPUs.", "r²SCAN+U relaxation (44 atoms, 3×3×3 k-mesh, spin-polarised, 8 steps): 64 s on 16 vCPUs (AMD EPYC).", "r²SCAN+U single point with band energies, 2 runs (44 atoms, 96 k-points, spin-polarised): 57 s (bands at 45 k-points) and 99 s (bands at 107 k-points) on 16 vCPUs (AMD EPYC).", "Together these used 5.5 vCPU-hours."]}}